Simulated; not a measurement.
{"formula": "MgHf2In", "space_group": "P4/mmm", "property": "orbital make-up of the electronic states", "method": {"name": "r²SCAN, with Löwdin's projections of the states", "program": "our DFT code", "known_error": "In our tests on 61 crystals, our DFT code and VASP agreed within 0.05 eV on a centre and 1 point on a share nine times in ten, but another choice of orbitals often changes a share by 10 to 60% of itself, and typically moves a centre by 0.1 eV, or by 0.3 for an early metal's d and 0.7 for a metal's p."}, "notes": ["Our DFT code projects the states on free atoms' orbitals, made orthogonal by Löwdin's method, and our own script averages over energy, so counts and shares are approximate.", "A shell's centre is the mean energy of the middle 80% of its filled states, over all its element's atoms, and its marks are the means around their 10% and 90% points. Its count includes its share of the bonds, so a formally empty shell has one too.", "Energies are from the Fermi level, and states are counted down to −17 eV. A shell may have gaps between its marks, so its centre is a mean and needn't be a level. Weight in a distant band can pull a mark far out, and the centre too.", "Densities of states are of both spins, and are converged to about 5%, except beside narrow peaks and in dips. Those at the Fermi level are averaged over about 0.1 eV, so beside a steep edge they take in its tail.", "The rest of the states lies in shells that aren't named, such as most elements' outer s, or in no orbital, as between the atoms. Most metals' empty p shells aren't projected on, so their neighbours' counts and shares take in part of that weight.", "These states are calculated without spin–orbit coupling, which would split Hf 5d and In 5p."], "structure": {"cell": {"a": 4.355, "c": 4.477}, "sites": [["Mg", "1a", 0, 0, 0], ["Hf", "2e", 0, 0.5, 0.5], ["In", "1c", 0.5, 0.5, 0]], "relaxed_in": "r²SCAN", "starting_structure": "a calculated one from the Alexandria database"}, "values": {"filled_shells": {"Hf 5d": {"electrons_per_atom": 3.2, "centre_eV": -1.51, "lower_mark_eV": -4.2, "upper_mark_eV": -0.2}, "In 5s": {"electrons_per_atom": 1.2, "centre_eV": -6.26, "lower_mark_eV": -7.8, "upper_mark_eV": -3.4}, "In 5p": {"electrons_per_atom": 2.8, "centre_eV": -2.58, "lower_mark_eV": -5.1, "upper_mark_eV": -0.8}}, "states_at_the_fermi_level_per_eV_per_atom": 0.83, "mean_states_per_eV_per_atom_in_ranges_from_the_fermi_level": {"−1.5 to 0 eV": 0.8, "−0.3 to 0 eV": 0.83, "0 to 0.3 eV": 0.66, "0 to 1.5 eV": 0.57}, "shares_at_the_fermi_level_percent": {"Hf 5d": 79, "In 5p": 10, "the rest": 11}, "states_at_the_fermi_level_per_eV_per_atom_of_its_element": {"Hf 5d": 1.32, "In 5s": 0.006, "In 5p": 0.32}}, "ground_state": {"method": "r²SCAN", "program": "our DFT code", "energy_above_hull_meV_per_atom": 64, "magnetic_order": "none"}, "notes_on_the_results": {"notes": ["Within 1.5 eV of the Fermi level the density of states, per eV and atom and averaged over about 0.1 eV, is highest (0.92) at −0.90 eV. It stays above half of that from −2.33 to +1.03 eV, which reaches beyond those 1.5 eV. Within 1.5 eV of the Fermi level it is lowest (0.39) at +1.20 eV."]}, "run_times": {"this_property": ["Our DFT code, r²SCAN single point with density of states (4 atoms, 8×8×8 k-mesh, 15×15×15 k-mesh for the density of states): 16 s on 4 vCPUs (AMD EPYC)."]}}